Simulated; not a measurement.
{"formula": "Sr2InIrO6", "space_group": "P2_1/c", "property": "Bader charges", "method": {"name": "r²SCAN, with Bader's analysis of the density", "program": "our DFT code", "known_error": "In our tests on over 100 crystals, our DFT code's and VASP's mean charges of an element differed by 0.01 e in the median, and by about 0.3 e at most, in perchlorates, where our DFT code's match a calculation with all the electrons."}, "notes": ["Sites are numbered by element in the order of the structure's list, and are given only where an element's atoms differ by 0.05 e or more.", "A Bader charge is not an oxidation state: in a salt it's usually smaller, and in an alloy it also counts how the atoms share the space.", "Our own script averages the atoms' charges, and gives any maximum of the density on a bond between two like atoms of a non-metal or metalloid to those atoms.", "The values leave out spin–orbit coupling.", "The remaining notes are on the crystal's structure and ground state.", "The magnetic orders were compared without spin–orbit coupling, which is strong on Ir, and can change which is lowest.", "r²SCAN can choose the wrong magnetic order, or give one to a crystal that really has none."], "caution": "The crystal's structure or ground state is in some doubt; see the notes after the results.", "structure": {"cell": {"a": 5.687, "b": 5.718, "c": 9.832, "beta": 124.75}, "sites": [["Sr", "4e", 0.2568, 0.033, 0.751], ["In", "2a", 0, 0, 0], ["Ir", "2d", 0.5, 0, 0.5], ["O", "4e", 0.1863, 0.0202, 0.2589], ["O", "4e", 0.2673, 0.702, 0.0343], ["O", "4e", 0.3369, 0.2233, 0.0429]], "relaxed_in": "r²SCAN", "starting_structure": "a calculated one from the Alexandria database"}, "values": {"mean_charges_e": {"Sr": 1.63, "In": 1.99, "Ir": 2.05, "O": -1.22}, "charges_of_unlike_sites_e": {"O1": -1.23, "O2": -1.18, "O3": -1.23}, "mean_basin_volumes_Å3": {"Sr": 15.9, "In": 11.1, "Ir": 11.2, "O": 12.9}}, "ground_state": {"method": "r²SCAN", "program": "our DFT code", "energy_above_hull_meV_per_atom": 4, "magnetic_order": "antiferromagnetic"}, "notes_on_the_results": {"notes": ["The remaining notes are on the crystal's structure and ground state.", "The ground state's band edges weren't searched for again with spin–orbit coupling, so its gap with that may be too wide.", "Without a U, the gap in r²SCAN of a compound with moments on an open d shell can be several times too narrow.", "By the formula's charges, its Ir has four 5d electrons, and in an octahedron spin–orbit coupling usually leaves such an ion with no moment (J = 0). So the real crystal may well have no moments on Ir, and no order of them. In our tests K₂OsBr₆ and Ba₂YIrO₆ kept their moments even with the coupling, though both are really non-magnetic (Warzanowski et al., doi:10.1103/PhysRevB.108.125120, 2023; and Hammerath et al., arXiv:1707.06027, 2017)."]}, "run_times": {"this_property": ["Our DFT code, r²SCAN single point with Bader charges (40 atoms, 180 k-points, spin-polarised): 3.0 min on 16 vCPUs (AMD EPYC)."]}}